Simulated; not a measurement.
{"formula": "Cs2ReCl6", "space_group": "Fm-3m", "property": "electronic permittivity and Born charges", "method": {"name": "HSE06 perturbation theory, with the ions held, on the structure from r²SCAN+rVV10, in its magnetic order and averaged over that order's domains", "program": "dft", "known_error": "In our tests of HSE06 on 15 magnetic insulators, beside four in which it gave no value or didn't finish, the electronic permittivity was typically 6% from the measured one, and no crystal's mean error was much over 10%, except in two compounds of Eu, whose values were 20 and 51% too high, but no tested crystal had a moment on a 4d or 5d metal."}, "notes": ["The indices and the reflectance, at normal incidence, hold well below the gap and above the vibrations, and the polarisability is by Clausius and Mossotti's relation.", "Tensors have x along a and y in the plane of a and b, and a Born tensor is that of the atom at its site's listed position, with a row for each direction of the field.", "The structure's stability wasn't tested in HSE06.", "The values leave out spin–orbit coupling.", "The remaining notes are on the crystal's structure and ground state.", "Without a U, the gap in r²SCAN+rVV10 of a compound with moments on an open d shell can be several times too narrow.", "The magnetic orders were compared without spin–orbit coupling, which is strong on Re, and can change which is lowest.", "r²SCAN+rVV10 can choose the wrong magnetic order, or give one to a crystal that really has none."], "values": {"electronic_permittivity": 3.01, "refractive_index": 1.74, "principal_refractive_indices": [1.736, 1.736, 1.736], "birefringence": 0.0, "reflectance_below_the_gap": 0.072, "electronic_polarisability_Å3_per_formula_unit": 25.2, "electronic_permittivity_tensor": [[3.01, 0, 0], [0, 3.01, 0], [0, 0, 3.01]], "born_charges_e": [{"site": "Cs", "mean": 1.34}, {"site": "Re", "mean": 3.18}, {"site": "Cl", "mean": -0.98, "tensor": [[-1.71, 0, 0], [0, -0.61, 0], [0, 0, -0.61]]}]}, "structure": {"cell": {"a": 10.168}, "sites": [["Cs", "8c", 0.25, 0.25, 0.25], ["Re", "4a", 0, 0, 0], ["Cl", "24e", 0.233, 0, 0]], "relaxed_in": "r²SCAN+rVV10", "starting_structure": "a measured one from the Crystallography Open Database"}, "ground_state": {"method": "r²SCAN+rVV10", "program": "dft", "energy_above_hull_meV_per_atom": 0, "magnetic_order": "antiferromagnetic"}, "run_times": {"this_property": ["HSE06 single point (18 atoms, 8 k-points, spin-polarised): 19 s on 16 vCPUs (AMD EPYC).", "HSE06 DFPT permittivity and Born charges with their ground state (18 atoms, 8 k-points, further k-points of its own for the field's response, spin-polarised): 3.8 min on 32 vCPUs (AMD EPYC).", "Together these used 2.1 vCPU-hours."]}}